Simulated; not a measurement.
{"formula": "TlFe2Cl8", "space_group": "C2/m", "property": "Bader charges", "method": {"name": "r²SCAN+U+rVV10 (U = 2.5 eV on Fe), with Bader's analysis of the density", "program": "our DFT code", "known_error": "In our tests on over 100 crystals, our DFT code's and VASP's mean charges of an element differed by 0.01 e in the median, and by about 0.3 e at most, in perchlorates, where our DFT code's match a calculation with all the electrons."}, "notes": ["A Bader charge is not an oxidation state: in a salt it's usually smaller, and in an alloy it also counts how the atoms share the space.", "Our own script averages the atoms' charges, and gives any maximum of the density on a bond between two like atoms of a non-metal or metalloid to those atoms.", "The values leave out spin–orbit coupling.", "The remaining notes are on the crystal's structure and ground state.", "In our tests on five chlorides and bromides, the gap in r²SCAN with a U was up to 1.5 eV too narrow.", "r²SCAN+U+rVV10 can choose the wrong magnetic order, or give one to a crystal that really has none."], "structure": {"cell": {"a": 12.76, "b": 7.397, "c": 6.576, "beta": 101.14}, "sites": [["Tl", "2a", 0, 0, 0], ["Fe", "4i", 0.1985, 0, 0.6612], ["Cl", "4i", 0.1781, 0, 0.3167], ["Cl", "4i", 0.369, 0, 0.7732], ["Cl", "8j", 0.1108, 0.2295, 0.7713]], "relaxed_in": "r²SCAN+U+rVV10 (U = 2.5 eV on Fe)", "starting_structure": "a calculated one from the Alexandria database"}, "values": {"mean_charges_e": {"Tl": 1.1, "Fe": 1.59, "Cl": -0.53}, "mean_basin_volumes_Å3": {"Tl": 22.8, "Fe": 11.3, "Cl": 32.1}}, "ground_state": {"method": "r²SCAN+U+rVV10", "program": "our DFT code", "energy_above_hull_meV_per_atom": 87, "magnetic_order": "antiferromagnetic"}, "run_times": {"this_property": ["Our DFT code, r²SCAN+U+rVV10 single point with Bader charges (22 atoms, 72 k-points, spin-polarised): 39 s on 16 vCPUs (AMD EPYC)."]}}